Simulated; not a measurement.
{"formula": "Cu3PSe4", "space_group": "I-42m", "property": "point defect", "of": {"defect": "O on Se's site"}, "method": {"name": "HSE06 supercell at one k-point, with the atoms held where r²SCAN left them after a search in PBEsol, and corrected for its size", "program": "VASP 6.6.1, with our DFT code for the band gap and the permittivities, and pydefect 0.10.1 for the correction"}, "notes": ["Charges from +2 to −2 were calculated, in a supercell of 48 atoms whose images lie 10.2 Å apart. There, at one mean-value k-point, away from Γ, VASP relaxed 18 defect structures with PBEsol, and then, with r²SCAN, the best at each charge that the defect held. A relaxation stops, often at its first step in the second functional, once it is predicted to gain under 4 meV more in the first or 8 meV in the second, and that gain is counted. One that runs out of steps may have up to 50 meV left. The size correction (after Kumagai and Oba) uses a static permittivity of 14.1 to 14.2 by axis, from our DFT code's perturbation theory with r²SCAN. That functional gives this crystal a direct gap of only 0.28 eV, so the permittivity is a rough one, from a coarse k-mesh that avoids the points of high symmetry.", "VASP then ran HSE06 on one of the defect's structures and on the perfect cell, with the atoms held. Those are the states that were stable in r²SCAN or might become so, and the hybrid hasn't tested any other charge. The valence-band top is the perfect cell's highest level, moved by r²SCAN's step from its k-point to the true top, and the gap of 1.0 eV is HSE06's by our DFT code.", "An electron that might trap itself beside it wasn't sought. Only the nearest neighbours are listed, so longer bonds may be left out.", "The remaining notes are on the crystal's structure and ground state.", "r²SCAN puts Cu's and Ag's filled d levels too high, so such a compound's gap is typically 0.6 to 1.1 eV too narrow, and can close."], "caution": "Some of these results are doubtful; see the notes after them.", "values": {"host_band_gap_eV": 0.95, "stable_charges": [0], "transition_levels": []}, "structure": {"cell": {"a": 5.497, "c": 10.826}, "sites": [["Cu", "2a", 0, 0, 0], ["Cu", "4d", 0, 0.5, 0.25], ["P", "2b", 0, 0, 0.5], ["Se", "8i", 0.239, 0.239, 0.3767]], "relaxed_in": "r²SCAN", "starting_structure": "a calculated one from the Open Quantum Materials Database"}, "ground_state": {"method": "r²SCAN", "program": "our DFT code", "energy_above_hull_meV_per_atom": 0, "magnetic_order": "none"}, "notes_on_the_results": {"notes": ["The defect is neutral at every Fermi level, with no level found in the gap. No positive state was found to be stable in the gap. No negative state was found to be stable in the gap.", "Counting from the valence-band top, the study from r²SCAN's energies, in the same gap, has no level in the gap.", "At a charge of 0, it has 1 P at 1.51 Å and 1 Cu at 2.04 Å, where Se had 1 P at 2.29 Å and 3 Cu at 2.38 to 2.43 Å (of which 2 Cu are now 3.43 to 3.54 Å away), and lies 0.8 Å off the site.", "Another form of this crystal is 4 meV per atom lower, so this one may be unstable to a distortion that this supercell can't hold."], "on_the_method": {"known_error": "This sort of defect wasn't checked systematically, but donors' levels deeper than 0.1 eV were 0.3 eV from measured ones on average, and anion vacancies' 0.5 eV."}}, "run_times": {"this_property": ["Our DFT code, r²SCAN single point (8 atoms, 75 k-points): 7 s on 4 vCPUs (AMD EPYC).", "Our DFT code, HSE06 single point with band energies (8 atoms, 5×5×5 k-mesh, bands at 3 k-points): 78 s on 16 vCPUs (AMD EPYC).", "Our DFT code, HSE06 single point (8 atoms, 5×5×5 k-mesh): 36 s on 16 vCPUs (AMD EPYC).", "Our DFT code, r²SCAN single point with band energies (8 atoms, 147 k-points, bands at 4 k-points): 11 s on 4 vCPUs (AMD EPYC).", "Our DFT code, r²SCAN DFPT permittivity and Born charges with their ground state (8 atoms, 75 k-points): 13 min on 4 vCPUs (AMD EPYC).", "Our DFT code, r²SCAN DFPT Γ-point phonons with their ground state (8 atoms, 75 k-points): 15 min on 16 vCPUs (AMD EPYC).", "pydefect, finite-size charge corrections, 16 runs: 2 to 3 s each on 4 vCPUs, summing to 33 s.", "Its runs, timed or not, include those on the perfect crystal, and the semilocal search for the defect's structures."]}}